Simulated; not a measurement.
{"formula": "MgTi2O2(PO4)2", "space_group": "P2_1/c", "property": "point defect", "of": {"defect": "Li on Mg's site"}, "method": {"name": "r²SCAN supercell at one k-point, searched from several starting structures in PBEsol, corrected for its size, and set against HSE06's band edges", "program": "VASP 6.6.1, with our DFT code for the band edges and the permittivity, and pydefect 0.10.1 for the correction", "known_error": "Twenty-four acceptors' levels were 0.26 eV from measured ones on average, and mostly too deep, and localised holes were up to 0.8 eV too deep; formation energies were 0.5 eV off for Schottky and Frenkel pairs, nearly all in halides, and a like calculation of neutral oxygen vacancies was 0.8 eV off."}, "notes": ["Charges from +1 to −1 were calculated, in a supercell of 90 atoms whose images lie 10.4 Å apart. There, at one mean-value k-point, away from Γ, VASP relaxed eight defect structures with PBEsol, and then, with r²SCAN, the best at each charge that the defect held. A relaxation stops, often at its first step in the second functional, once it is predicted to gain under 4 meV more in the first or 8 meV in the second, and that gain is counted. One that runs out of steps may have up to 50 meV left. The size correction (after Kumagai and Oba) uses a static permittivity of 8.9 to 14.2 by axis.", "Only the nearest neighbours are listed, so longer bonds may be left out. In such a compound of Ti, HSE06's gap may be too wide as well as too narrow, and the levels' depths err with it. The edges' error also passes into the formation energies of charged states, and of those with a shallow or localised carrier.", "The remaining notes are on the crystal's structure and ground state.", "In a wide-gap oxide of Ti, V, Nb, Ta, Mo or W, the gap in r²SCAN is typically 0 to 15% below the measured edge of absorption, by our tests."], "caution": "Some of these results are doubtful; see the notes after them.", "values": {"host_band_gap_eV": 5.07, "stable_charges": [0, -1], "further_charges_may_be_stable": true, "transition_levels": [{"charges": "0/-1", "above_valence_band_eV": 1.22, "below_conduction_band_eV": 3.84, "kind": "hole localised at the defect"}], "formation_energy_with_fermi_level_at_valence_band_top_eV": {"0": 1.9, "-1": 3.13}, "formation_energy_with_fermi_level_in_mid_gap_eV": 0.59, "growth_for_these_energies": {"favours_the_defect": "most", "chemical_potentials_from_elements_at_0_K_eV": {"Li": -3.61, "Mg": -5.66}, "in_equilibrium_with": ["O₂ gas at 1000 K and 1 bar", "solid TiO₂ from the Materials Project", "solid LiTi₂(PO₄)₃ from the Materials Project", "solid LiTiO(PO₄) from the Materials Project"]}, "unpaired_electrons": {"0": 1, "-1": 0}, "capture_of_a_carrier": {"charge_before": 0, "captures": "electron", "zero_phonon_line_eV": 3.84, "relaxation_energy_eV": 1.44, "mean_phonon_energy_meV": 74, "huang_rhys_factor": 19.3, "classical_barrier_to_nonradiative_capture_eV": 1.0, "emission_peak_if_radiative_eV": 2.4, "emission_width_at_300_K_eV": 0.82}}, "structure": {"cell": {"a": 7.36, "b": 7.404, "c": 7.323, "beta": 119.47}, "sites": [["Mg", "2a", 0, 0, 0], ["Ti", "4e", 0.2665, 0.2225, 0.793], ["P", "4e", 0.2444, 0.6216, 0.9947], ["O", "4e", 0.0593, 0.7481, 0.4134], ["O", "4e", 0.2139, 0.0034, 0.3136], ["O", "4e", 0.2313, 0.1607, 1.0015], ["O", "4e", 0.2592, 0.5083, 0.1768], ["O", "4e", 0.443, 0.7336, 0.0716]], "relaxed_in": "r²SCAN", "starting_structure": "a calculated one from the Materials Project"}, "ground_state": {"method": "r²SCAN", "program": "our DFT code", "energy_above_hull_meV_per_atom": 0, "magnetic_order": "none"}, "notes_on_the_results": {"notes": ["Aligned by the mean electrostatic potential, HSE06's valence-band top lies 0.77 eV below r²SCAN's, and its conduction-band bottom 0.62 eV above r²SCAN's, whose gap is 3.67 eV with the supercell's settings. Unless it is said below, a deep level stays put while those edges move, so its depth changes by that edge's shift.", "At the level (0/−1) the hole is localised on a single O (one with 1 Li and 2 Ti neighbours). Its energy is taken from the orbital that it empties, in the distorted cell with that orbital filled, since r²SCAN would spread it out, and moves with the valence-band top from r²SCAN to HSE06. It isn't known whether the defect can turn positive, since no starting structure put a second hole into the first one's distortion.", "At a charge of −1, it has 6 O at 2.05 to 2.15 Å, where Mg had 6 O at 2.06 Å. At a charge of 0 the defect has the localised hole. 73% of its orbital is on one O, with 9% on one Ti nearby. The O's 2 bonds to Ti, of 1.72 to 2.11 Å, lengthen by between 0.15 and 0.19 Å, and its bond to Li, of 2.12 Å, lengthens by 0.02 Å.", "At a charge of 0 the defect can capture an electron from the conduction-band bottom, which frees 3.84 eV. The atoms then move, by 2.3 amu^½ Å in mass-weighted distance, and give 1.44 eV to phonons, so the emission peaks at 2.40 eV. Of that relaxation, 0.36 eV is the correction for the cell's size, mostly for the ions' polarisation beyond it. The motion and its forces are only those within the cell. By the forces that set off that motion, the phonons' mean energy is 74 meV, and so the Huang–Rhys factor is 19. That makes the band 0.77 eV wide at half its height in the cold, and 0.82 eV at 300 K. The two states' parabolas cross 1.0 eV up, which is the classical barrier to capture without light. Any error in HSE06's gap passes into these energies. Stiff modes rule the phonons' mean energy, so the Huang–Rhys factor is a lower bound. The electron is taken from its band's edge, though by this method it first traps itself in this crystal, by 0.78 eV, which would lower the zero-phonon line by as much. In our tests in GaN, this method's emission peaks were 0.15 to 0.9 eV too low.", "By this method a hole also traps itself in the perfect crystal, by 0.94 eV, so no more than the rest of its depth binds it to the defect.", "O₂ is taken as no richer than at 1000 K and 1 bar, and all else is at 0 K. With the Fermi level less than 1.94 eV below the conduction-band bottom its energy is below zero, so it would form until it had pushed the Fermi level back."]}, "run_times": {"this_property": ["Our DFT code, r²SCAN single point (30 atoms, 36 k-points): 15 s on 4 vCPUs (AMD EPYC).", "Our DFT code, HSE06 single point with band energies (30 atoms, 20 k-points, bands at 3 k-points): 1.8 min on 16 vCPUs (AMD EPYC).", "Our DFT code, r²SCAN single point with band energies (30 atoms, 64 k-points, bands at 4 k-points): 7 s on 16 vCPUs (AMD EPYC).", "Our DFT code, r²SCAN DFPT Γ-point phonons, permittivity and Born charges with their ground state (30 atoms, 36 k-points, further k-points of its own for the field's response): 82 s on 16 vCPUs (AMD EPYC).", "pydefect, finite-size charge corrections, 14 runs: 2 to 3 s each on 4 vCPUs (AMD EPYC), summing to 32 s.", "Its runs, timed or not, include those on the perfect crystal, and any on an element, but not those behind its hull of competing phases."]}}